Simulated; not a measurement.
{"formula": "GeAt4O12", "space_group": "P-1", "property": "point defect", "of": {"defect": "Tb on At's site", "site": ["At", "2i", 0.0113, 0.7181, 0.3345]}, "method": {"name": "HSE06 supercell at one k-point, with the atoms held where r²SCAN left them after a search in PBEsol, and corrected for its size, with the 4f electrons of Tb held in the core, as many as Tb³⁺ has", "program": "VASP 6.6.1, with our DFT code for the band gap and the permittivities, and pydefect 0.10.1 for the correction", "known_error": "This sort of defect wasn't checked systematically, but donors' levels deeper than 0.1 eV were 0.3 eV from measured ones on average, and anion vacancies' 0.5 eV; any level at which the 4f shell of Tb gains or loses an electron is missing, and so is any charge that needs one."}, "notes": ["Charges from 0 to −2 were calculated, in a supercell of 68 atoms whose images lie 10.1 Å apart. There, at one mean-value k-point, away from Γ, VASP relaxed twelve defect structures with PBEsol, and then, with r²SCAN, the best at each charge that the defect held. A relaxation stops, often at its first step in the second functional, once it is predicted to gain under 4 meV more in the first or 8 meV in the second, and that gain is counted. One that runs out of steps may have up to 50 meV left. The size correction (after Kumagai and Oba) uses a static permittivity of 14 to 34 by axis. Of two sites it is on the one that is lowest at a charge of −2, by 0.09 eV in PBEsol. Its other charges were started only there, and on another site its levels may differ.", "This Tb has no valence electron left to give once the defect's charge is −2, so at 0 the further holes are on the host's atoms. Only the nearest neighbours are listed, so longer bonds may be left out.", "The remaining notes are on the crystal's structure and ground state.", "Nearly all the compounds of At from which the hull is built are copies of like elements' compounds, so a missing competing phase is likelier than usual.", "Spin–orbit coupling, left out unless a result names it, is strong in At. In our r²SCAN tests it raised four astatides' formation energies by 0.2 eV per At atom, lowered KAtF₄'s by as much, and narrowed the astatides' gaps by up to 0.9 eV.", "The gap in r²SCAN is typically 20 to 30% too narrow, by our tests.", "With spin–orbit coupling a gap in r²SCAN is usually too narrow, so it needn't be nearer the real one than the gap without."], "caution": "Some of these results are doubtful; see the notes after them.", "structure": {"cell": {"a": 5.065, "b": 6.019, "c": 8.132, "alpha": 88.39, "beta": 87.1, "gamma": 89.83}, "sites": [["Ge", "1a", 0, 0, 0], ["At", "2i", 0.0113, 0.7181, 0.3345], ["At", "2i", 0.4894, 0.7794, 0.728], ["O", "2i", 0.1593, 0.2391, 0.8773], ["O", "2i", 0.1894, 0.0426, 0.1934], ["O", "2i", 0.179, 0.5712, 0.6087], ["O", "2i", 0.2694, 0.1092, 0.5484], ["O", "2i", 0.2723, 0.8001, 0.9319], ["O", "2i", 0.3437, 0.4954, 0.2167]], "relaxed_in": "r²SCAN", "starting_structure": "a guess, made by putting other elements into another crystal's structure, with its cell estimated from like compounds, by learned potentials and a fit to DFT's volumes"}, "values": {"host_band_gap_eV": 3.3, "stable_charges": [0, -2], "further_charges_may_be_stable": true, "transition_levels": [{"charges": "0/-2", "above_valence_band_eV": 1.45, "below_conduction_band_eV": 1.85}]}, "ground_state": {"method": "r²SCAN", "program": "our DFT code", "energy_above_hull_meV_per_atom": 58, "magnetic_order": "none"}, "notes_on_the_results": {"notes": ["VASP then ran HSE06 on four of the defect's structures and on the perfect cell, with the atoms held. Those are the states that were stable in r²SCAN or might become so, and the hybrid hasn't tested any other charge. The valence-band top is the perfect cell's highest level, moved by r²SCAN's step from its k-point to the true top, and the gap of 3.3 eV is HSE06's by our DFT code. These values leave out spin–orbit coupling, which narrows the ground state's gap by 0.44 eV.", "As the Fermi level rises through the gap, the defect's charge goes from 0 to −2. (0/−2) lies 1.45 eV above the valence-band top and 1.85 eV below the conduction-band bottom. It takes more than one electron at once (negative U), and there the charge −1 lies 0.48 eV higher. No positive state was found to be stable in the gap.", "Counting from the valence-band top, the study from r²SCAN's energies, in the same gap, has (0/−2) at 1.36 eV.", "At a charge of −2, it has 6 O at 2.19 to 2.47 Å, where At had 6 O at 1.98 to 2.56 Å. At a charge of 0, it has 7 O at 2.19 to 2.56 Å, where At had 5 O at 1.98 to 2.39 Å, and lies 0.4 Å off the site, and one O atom has moved 1.3 Å off its site, and two O have formed a bond of 1.47 Å.", "At a charge of −1, HSE06 leaves a force of 1.0 eV/Å, net of any in the perfect cell, on an atom of a localised state that misses being stable by 0.48 eV, so that state might gain up to some tenths of an eV by relaxing.", "The 4f electrons of Tb are held in the core, so any band edge, level or trapping that they would bring is left out. No run was made at a positive charge, since the search stops where PBEsol shows no level of the defect's own for more holes, so such a state isn't ruled out.", "HSE06 often makes so wide a gap too narrow, by a few tenths of an eV or, in the widest, by over 2 eV, so levels may lie further from one edge or both than is given, and one just inside the true gap may be missed."]}, "run_times": {"this_property": ["Our DFT code, r²SCAN single point (17 atoms, 40 k-points): 19 s on 4 vCPUs (Intel Xeon).", "Our DFT code, HSE06 single point with band energies (17 atoms, 40 k-points, bands at 2 k-points): 2.3 min on 16 vCPUs (Intel Xeon).", "Our DFT code, r²SCAN single point with band energies (17 atoms, 80 k-points, bands at 4 k-points): 17 s on 16 vCPUs (Intel Xeon).", "Our DFT code, r²SCAN DFPT Γ-point phonons, permittivity and Born charges with their ground state (17 atoms, 72 k-points, 384-point k-mesh for the field's response in a reduced basis): 45 min on 16 vCPUs (Intel Xeon).", "pydefect, finite-size charge corrections, 20 runs: 2 to 4 s each on 4 vCPUs, summing to 52 s.", "Its runs, timed or not, include those on the perfect crystal, and the semilocal search for the defect's structures."]}}